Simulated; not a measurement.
{"formula": "C12H12Cl4N2O4", "space_group": "C2/c", "property": "effective masses", "method": {"name": "r²SCAN+rVV10 without spin–orbit coupling or phonons, as the bare bands' conductivity masses, averaged over each edge's carriers at 300 K", "program": "The DFT code and BoltzTraP2 26.3.1"}, "notes": ["A carrier's mass is the harmonic mean over directions.", "The distance to the next band is the least at one k-point, among the states within 0.1 eV of the edge.", "Values are capped at 50 mₑ. A heavier mass is only rough, and the interpolation's noise can make it far too light.", "Coordinates of k are in the reciprocal axes of the conventional cell.", "The remaining notes are on the crystal's structure and ground state.", "In a crystal of molecules, the gap in r²SCAN+rVV10 was typically 35 to 45% narrower than by G₀W₀ in our tests."], "values": {"electron_mass_mₑ": 14, "electron_masses_by_direction_mₑ": {"at 3° from c": 7.3, "at 3° from the normal to the bc plane": 23, "along b": 32}, "electron_density_of_states_mass_mₑ": 17, "effective_density_of_conduction_states_at_300_K_per_cm3": 1.8e+21, "conduction_bottom_at": "near k = (0.06, 0, 0.36)", "distance_to_the_next_conduction_band_eV": 0.0, "hole_mass_mₑ": 5.8, "hole_masses_by_direction_mₑ": {"along b": 2.9, "along c": 6.0, "normal to the bc plane": "over 50"}, "hole_density_of_states_mass_mₑ": 6.7, "effective_density_of_valence_states_at_300_K_per_cm3": 4.3e+20, "valence_top_at": "Γ", "distance_to_the_next_valence_band_eV": 0.0}, "structure": {"cell": {"a": 22.035, "b": 5.672, "c": 12.281, "beta": 111.19}, "sites": [["C", "8f", 0.0319, 0.057, 0.244], ["C", "8f", 0.0479, 0.0765, 0.6688], ["C", "8f", 0.1127, 0.0851, 0.6552], ["C", "8f", 0.1759, 0.4513, 0.6768], ["C", "8f", 0.1835, 0.2591, 0.8493], ["C", "8f", 0.2293, 0.4728, 0.8757], ["H", "8f", 0.1058, 0.1167, 0.5639], ["H", "8f", 0.138, 0.0829, 0.1828], ["H", "8f", 0.148, 0.2711, 0.8923], ["H", "8f", 0.2105, 0.0935, 0.8737], ["H", "8f", 0.218, 0.3977, 0.4309], ["H", "8f", 0.2197, 0.0793, 0.0865], ["O", "8f", 0.1626, 0.5004, 0.5743], ["O", "8f", 0.2189, 0.419, 0.2636], ["N", "8f", 0.1524, 0.2738, 0.7234], ["Cl", "8f", 0.0095, 0.2715, 0.9178], ["Cl", "8f", 0.0875, 0.2504, 0.3379]], "relaxed_in": "r²SCAN+rVV10", "starting_structure": "a measured one from the Crystallography Open Database"}, "ground_state": {"method": "r²SCAN+rVV10", "program": "dft", "energy_above_hull_meV_per_atom": 303, "magnetic_order": "none"}, "notes_on_the_results": {"notes": ["Holes, whose edge lies at Γ: 2.93 mₑ along b, 6.02 along c and 130 normal to the bc plane, with a harmonic mean of 5.82. Their density-of-states mass, with all bands and valleys, is 6.67 mₑ. At the edge's own wavevector, the next band lies 0.04 eV lower. Among the states within 0.1 eV of the edge, that vertical distance falls to zero.", "The remaining notes are on the crystal's structure and ground state.", "Its volume ends 6% smaller than in the measured structure from which it began. The calculation leaves out thermal and zero-point expansion."], "on_the_method": {"known_error": "We have no test on crystals of molecules or on bands as narrow as its electrons' and holes', whose masses depend strongly on the functional, and whose real carriers often hop as small polarons."}}, "run_times": {"this_property": ["r²SCAN+rVV10 single point with band energies, 6 runs (68 atoms, 16 k-points): from 11 s (bands at 1 k-point) to 2.3 min (bands at 320 k-points) on 16 vCPUs (Intel Xeon), summing to 6.3 min.", "BoltzTraP2, band interpolation and Boltzmann transport (68 atoms, 12 bands, 342 irreducible k-points): 4 s on 4 vCPUs (AMD EPYC).", "Together these used 1.7 vCPU-hours."]}}